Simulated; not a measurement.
{"material": "Cu₅Sn₄ with Pt on 7 of 15 Cu sites and Al on 1 of 12 Sn sites", "family": "alloyed compounds of solder joints and wire bonds", "design": {"compound": "Cu5Sn4", "pad_additive": "Pt", "pad_percent": 50, "solder_additive": "Al", "solder_percent": 10}, "formula": "Cu8Pt7Sn11Al", "started_from": "a structure of the plain compound from a list of calculated crystals, which a learned potential may have relaxed", "space_group_of_that_start": "C2", "method": "r²SCAN, at 0 K, with the cell and atoms relaxed and without spin–orbit coupling", "check_against_measurements": {"summary": "For plain compounds the change of volume passed its check against diffraction, where differences between two missed by 1.6 percentage points (root mean square, 106 crystals), or 2.1 for those of Fe and Co (19). So did an additive's effect on it in alloys without Fe or Co, missing by 0.8 in 10 series. The heat was compared with calorimetry on 52 crystals, and on 11 additions, whose effects it missed by 3.7 kJ for each mole of atoms, against a bar of 2.5, and the energy above rivals is unchecked.", "properties": {"change of volume": {"bar": "missed, with an error in an additive's effect of 1.01 percentage points in alloys with Fe or Co, the only ones that missed, against a bar of 1 and 1.7 for predicting no change", "least_change_taken_as_resolved": "2.2 percentage points"}, "heat of reaction": {"bar": "missed, with an error in a change of 11 kJ for each mole of atoms, against a bar of 8 and 27 for predicting no change", "least_change_taken_as_resolved": "11.1 kJ/mol of atoms"}}}, "warnings": "The compound is in the lowest of the ordered structures that were tried, which isn't always the one that is known, and it may form only when hot or under pressure. Most measured compounds of Cu, Ni, Fe and Co give out more heat than is calculated, so a positive heat needn't mean that one doesn't form. The rivals are the elements and a list of binary compounds, calculated in the same way, with no solid solutions or ternary compounds. Phonons aren't tested.", "volume_change_on_forming_from_the_solid_elements_percent": -6.26, "heat_of_formation_kJ_per_mole_of_atoms": -36.7, "energy_above_its_rivals_kJ_per_mole_of_atoms": 4.13, "rivals_lowest_mixture_by_shares_of_the_atoms": {"Cu": 0.296, "Pt2Sn3": 0.185, "PtAl": 0.074, "PtSn2": 0.444}, "largest_move_of_an_atom_on_relaxing_angstrom": 0.22, "largest_strain_of_the_cells_shape_percent": 3.9, "passes_the_test_of_stability": true, "test_of_stability": "On relaxing, no atom moves by over 0.6 Å and the cell's shape strains by at most 12%. The crystal also lies at most 5 kJ for each mole of atoms above its rivals, or, if the compound without additives already lies above its own rivals, at most 5 kJ more than that.", "volume_cubic_angstrom_per_atom": 17.973, "density_g_per_cm3": 10.973, "structure_before_relaxing": {"cell_angstrom": [[7.3871, 0.0, 0.0], [-3.6935, 6.4085, 0.0], [0.0, -0.0981, 10.2538]], "symbols": ["Cu", "Cu", "Pt", "Pt", "Cu", "Cu", "Cu", "Pt", "Cu", "Pt", "Pt", "Cu", "Cu", "Pt", "Pt", "Sn", "Sn", "Sn", "Sn", "Sn", "Sn", "Sn", "Sn", "Al", "Sn", "Sn", "Sn"], "fractional_positions": [[0.32092, 0.0, 0.0], [0.99669, 0.01742, 0.62337], [0.97927, 0.98258, 0.37663], [0.01099, 0.01463, 0.87467], [0.99635, 0.98537, 0.12533], [0.31417, 0.34015, 0.74992], [0.97402, 0.65985, 0.25008], [0.31176, 0.6496, 0.62294], [0.66216, 0.3504, 0.37706], [0.31354, 0.66648, 0.87472], [0.64706, 0.33352, 0.12528], [0.61927, 0.32064, 0.87464], [0.29863, 0.67936, 0.12536], [0.63184, 0.33773, 0.62374], [0.29411, 0.66227, 0.37626], [0.67828, 0.0, 0.0], [0.65138, 0.0, 0.5], [0.94821, 0.32586, 0.75032], [0.62235, 0.67414, 0.24968], [0.95553, 0.6417, 0.98057], [0.31383, 0.3583, 0.01943], [0.97472, 0.66263, 0.51998], [0.31209, 0.33737, 0.48002], [0.32224, 0.98053, 0.73048], [0.34171, 0.01947, 0.26952], [0.67141, 0.70163, 0.75017], [0.96978, 0.29837, 0.24983]]}, "structure_after_relaxing": {"cell_angstrom": [[7.258, 0.0299, 0.0247], [-3.603, 6.2636, 0.0242], [0.0336, -0.0375, 10.6489]], "symbols": ["Cu", "Cu", "Pt", "Pt", "Cu", "Cu", "Cu", "Pt", "Cu", "Pt", "Pt", "Cu", "Cu", "Pt", "Pt", "Sn", "Sn", "Sn", "Sn", "Sn", "Sn", "Sn", "Sn", "Al", "Sn", "Sn", "Sn"], "fractional_positions": [[0.31587, -0.00138, 0.00235], [1.00464, 0.01729, 0.62519], [0.97354, 0.99348, 0.38065], [-0.00202, 0.00033, 0.8687], [0.99667, 0.9847, 0.12481], [0.31426, 0.32592, 0.7505], [0.97593, 0.66404, 0.2462], [0.31045, 0.67817, 0.62741], [0.66979, 0.35553, 0.37735], [0.32297, 0.67453, 0.88202], [0.64602, 0.33168, 0.12476], [0.60988, 0.30661, 0.87237], [0.29576, 0.68187, 0.12523], [0.63241, 0.3209, 0.62589], [0.30572, 0.65878, 0.3675], [0.67399, -0.00596, 0.00439], [0.64114, -0.00406, 0.5003], [0.96, 0.33785, 0.75685], [0.62997, 0.68084, 0.23904], [0.95198, 0.63791, 0.97848], [0.30524, 0.35134, 0.01641], [0.97937, 0.6671, 0.51146], [0.31585, 0.33649, 0.49056], [0.31778, 0.97825, 0.74794], [0.33827, 0.02603, 0.2711], [0.66472, 0.69469, 0.74065], [0.9821, 0.30709, 0.24188]]}, "additives_sites": "One ordered arrangement, the lowest that the learned potential PET-MAD found on relaxing candidates. It also gave the starting volume.", "run_times": ["search of arrangements with the learned potential PET-MAD (27 atoms): 123 s on 16 vCPUs (AMD EPYC).", "r²SCAN relaxation of the cell (27 atoms): 797 s on 16 vCPUs (AMD EPYC).", "r²SCAN relaxation of the cell (27 atoms): 712 s on 60 vCPUs (AMD EPYC).", "r²SCAN bands in the DFT code (27 atoms): 106 s on 60 vCPUs (AMD EPYC)."]}